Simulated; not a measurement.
{"formula": "Ca5Co2Sc2O12", "space_group": "C2", "property": "infrared spectrum", "method": {"name": "r²SCAN+U (U = 2.3 eV on Co), from the harmonic vibrations at Γ and the Born charges, with those charges from Berry phases, and with the electronic permittivity in HSE06", "program": "dft", "known_error": "In our tests of r²SCAN on 200 measured infrared and Raman lines of 41 crystals, half of the frequencies were within 1.6% and nine in ten within 7%, soft ones worst, but no intensity was compared with a measurement; none of those tests was on a magnet."}, "notes": ["In our tests HSE06's electronic permittivity was 5% below the measured one in MnO, and 7 to 25% below PBEsol+U's in four oxides.", "By symmetry, the optical modes are 29A + 31B, seen in both Raman and infrared spectra.", "Only a few kinds of bond are examined in naming a mode's motion, so it may also stretch others.", "The lines are at their harmonic, transverse frequencies. Stability away from Γ wasn't calculated. Intensities are areas, averaged over directions and for a mole of the formula as it's written. A relative one has the largest as 100. Brackets give the direction of the field that is absorbed. Only the main shares of the kinetic energy are given.", "The remaining notes are on the crystal's structure and ground state.", "In our tests on oxides, the gap in r²SCAN with a U missed measured ones by 0.5 eV on average, and was about as often too wide as too narrow.", "r²SCAN+U can choose the wrong magnetic order, or give one to a crystal that really has none."], "caution": "The crystal's structure or ground state is in some doubt; see the notes after the results.", "structure": {"cell": {"a": 8.918, "b": 9.093, "c": 6.33, "beta": 94.89}, "sites": [["Ca", "2a", 0, 0, 0], ["Ca", "4c", 0.1827, 0.5441, 0.6266], ["Ca", "4c", 0.1896, 0.6835, 0.1394], ["Co", "4c", 0.25, 0.8627, 0.7543], ["Sc", "2a", 0, 0.362, 0], ["Sc", "2b", 0, 0.874, 0.5], ["O", "4c", 0.0646, 0.7667, 0.7968], ["O", "4c", 0.0712, 0.4726, 0.2812], ["O", "4c", 0.1334, 0.0262, 0.6765], ["O", "4c", 0.1393, 0.197, 0.1443], ["O", "4c", 0.2144, 0.8008, 0.4672], ["O", "4c", 0.2251, 0.428, 0.9559]], "relaxed_in": "r²SCAN+U (U = 2.3 eV on Co)", "starting_structure": "a calculated one from the Materials Project"}, "values": {"infrared_active_lines": 60, "strongest_line_cm-1": 366, "its_intensity_km_per_mol": 3122, "total_intensity_km_per_mol": 15719, "highest_polar_longitudinal_frequency_cm-1": 690, "lines": [{"frequency_cm-1": 132, "symmetry": "A (∥ b)", "relative_intensity": 0, "raman_active": true, "kinetic_energy": "Ca 40%, Sc 37%, O 23%"}, {"frequency_cm-1": 133, "symmetry": "B (⊥ b)", "relative_intensity": 2, "raman_active": true, "kinetic_energy": "Ca 62%, O 19%, Sc 16%"}, {"frequency_cm-1": 145, "symmetry": "B (⊥ b)", "relative_intensity": 1, "raman_active": true, "kinetic_energy": "Ca 46%, Sc 29%, O 25%"}, {"frequency_cm-1": 170, "symmetry": "A (∥ b)", "relative_intensity": 0, "raman_active": true, "kinetic_energy": "Ca 48%, O 26%, Co 25%"}, {"frequency_cm-1": 172, "symmetry": "A (∥ b)", "relative_intensity": 0, "raman_active": true, "kinetic_energy": "Ca 75%"}, {"frequency_cm-1": 176, "symmetry": "B (⊥ b)", "relative_intensity": 0, "raman_active": true, "kinetic_energy": "O 51%, Ca 33%"}, {"frequency_cm-1": 184, "symmetry": "B (⊥ b)", "relative_intensity": 0, "raman_active": true, "kinetic_energy": "Ca 78%, O 16%"}, {"frequency_cm-1": 187, "symmetry": "A (∥ b)", "relative_intensity": 0, "raman_active": true, "kinetic_energy": "Ca 51%, O 26%, Co 16%"}, {"frequency_cm-1": 190, "symmetry": "B (⊥ b)", "relative_intensity": 7, "raman_active": true, "kinetic_energy": "Ca 68%"}, {"frequency_cm-1": 194, "symmetry": "B (⊥ b)", "relative_intensity": 0, "raman_active": true, "kinetic_energy": "Ca 43%, O 41%"}, {"frequency_cm-1": 200, "symmetry": "B (⊥ b)", "relative_intensity": 2, "raman_active": true, "kinetic_energy": "Ca 37%, Co 30%, O 29%"}, {"frequency_cm-1": 201, "symmetry": "A (∥ b)", "relative_intensity": 1, "raman_active": true, "kinetic_energy": "Ca 66%, O 29%"}, {"frequency_cm-1": 211, "symmetry": "A (∥ b)", "relative_intensity": 7, "raman_active": true, "kinetic_energy": "Ca 49%, O 48%"}, {"frequency_cm-1": 223, "symmetry": "B (⊥ b)", "relative_intensity": 25, "raman_active": true, "kinetic_energy": "Ca 61%, O 23%"}, {"frequency_cm-1": 225, "symmetry": "A (∥ b)", "relative_intensity": 5, "raman_active": true, "kinetic_energy": "Ca 73%, O 23%"}, {"frequency_cm-1": 227, "symmetry": "B (⊥ b)", "relative_intensity": 2, "raman_active": true, "kinetic_energy": "Ca 64%, O 28%"}, {"frequency_cm-1": 235, "symmetry": "A (∥ b)", "relative_intensity": 20, "raman_active": true, "kinetic_energy": "Ca 46%, Co 24%, O 23%"}, {"frequency_cm-1": 244, "symmetry": "B (⊥ b)", "relative_intensity": 18, "raman_active": true, "kinetic_energy": "Ca 52%, O 28%, Sc 19%"}, {"frequency_cm-1": 262, "symmetry": "A (∥ b)", "relative_intensity": 9, "raman_active": true, "kinetic_energy": "Ca 52%, Sc 30%"}, {"frequency_cm-1": 267, "symmetry": "B (⊥ b)", "relative_intensity": 2, "raman_active": true, "kinetic_energy": "Ca 43%, O 37%, Sc 19%"}, {"frequency_cm-1": 270, "symmetry": "A (∥ b)", "relative_intensity": 2, "raman_active": true, "kinetic_energy": "O 80%, Ca 17%"}, {"frequency_cm-1": 271, "symmetry": "B (⊥ b)", "relative_intensity": 8, "raman_active": true, "kinetic_energy": "Ca 57%, O 24%"}, {"frequency_cm-1": 277, "symmetry": "A (∥ b)", "relative_intensity": 8, "raman_active": true, "kinetic_energy": "Ca 60%, O 21%"}, {"frequency_cm-1": 280, "symmetry": "B (⊥ b)", "relative_intensity": 4, "raman_active": true, "kinetic_energy": "O 41%, Ca 36%"}, {"frequency_cm-1": 291, "symmetry": "A (∥ b)", "relative_intensity": 3, "raman_active": true, "kinetic_energy": "O 63%, Ca 16%"}, {"frequency_cm-1": 298, "symmetry": "A (∥ b)", "relative_intensity": 3, "raman_active": true, "kinetic_energy": "Ca 46%, O 31%, Sc 16%"}, {"frequency_cm-1": 309, "symmetry": "B (⊥ b)", "relative_intensity": 1, "raman_active": true, "kinetic_energy": "O 66%, Sc 16%"}, {"frequency_cm-1": 310, "symmetry": "A (∥ b)", "relative_intensity": 0, "raman_active": true, "kinetic_energy": "O 55%, Co 36%"}, {"frequency_cm-1": 336, "symmetry": "B (⊥ b)", "relative_intensity": 8, "raman_active": true, "kinetic_energy": "Sc 43%, O 37%, Ca 20%"}, {"frequency_cm-1": 355, "symmetry": "B (⊥ b)", "relative_intensity": 52, "raman_active": true, "kinetic_energy": "O 55%, Sc 42%"}, {"frequency_cm-1": 355, "symmetry": "A (∥ b)", "relative_intensity": 0, "raman_active": true, "kinetic_energy": "O 80%, Sc 16%"}, {"frequency_cm-1": 366, "symmetry": "B (⊥ b)", "relative_intensity": 100, "raman_active": true, "kinetic_energy": "O 60%, Sc 34%"}, {"frequency_cm-1": 382, "symmetry": "B (⊥ b)", "relative_intensity": 10, "raman_active": true, "kinetic_energy": "O 81%, Co 17%"}, {"frequency_cm-1": 392, "symmetry": "A (∥ b)", "relative_intensity": 0, "raman_active": true, "kinetic_energy": "O 93%"}, {"frequency_cm-1": 395, "symmetry": "A (∥ b)", "relative_intensity": 0, "raman_active": true, "kinetic_energy": "O 71%, Sc 17%"}, {"frequency_cm-1": 395, "symmetry": "B (⊥ b)", "relative_intensity": 1, "raman_active": true, "kinetic_energy": "O 91%"}, {"frequency_cm-1": 401, "symmetry": "A (∥ b)", "relative_intensity": 0, "raman_active": true, "kinetic_energy": "O 92%"}, {"frequency_cm-1": 410, "symmetry": "A (∥ b)", "relative_intensity": 2, "raman_active": true, "kinetic_energy": "O 75%, Co 22%"}, {"frequency_cm-1": 412, "symmetry": "B (⊥ b)", "relative_intensity": 5, "raman_active": true, "kinetic_energy": "O 85%"}, {"frequency_cm-1": 435, "symmetry": "B (⊥ b)", "relative_intensity": 3, "raman_active": true, "kinetic_energy": "O 86%"}, {"frequency_cm-1": 438, "symmetry": "B (⊥ b)", "relative_intensity": 2, "raman_active": true, "kinetic_energy": "O 93%"}, {"frequency_cm-1": 441, "symmetry": "A (∥ b)", "relative_intensity": 0, "raman_active": true, "kinetic_energy": "O 96%"}, {"frequency_cm-1": 468, "symmetry": "B (⊥ b)", "relative_intensity": 20, "raman_active": true, "kinetic_energy": "O 80%"}, {"frequency_cm-1": 474, "symmetry": "A (∥ b)", "relative_intensity": 3, "raman_active": true, "kinetic_energy": "O 93%"}, {"frequency_cm-1": 477, "symmetry": "B (⊥ b)", "relative_intensity": 14, "raman_active": true, "kinetic_energy": "O 68%, Co 25%"}, {"frequency_cm-1": 480, "symmetry": "A (∥ b)", "relative_intensity": 1, "raman_active": true, "kinetic_energy": "O 92%", "motion": "stretches Co–O"}, {"frequency_cm-1": 498, "symmetry": "B (⊥ b)", "relative_intensity": 5, "raman_active": true, "kinetic_energy": "O 91%", "motion": "stretches Co–O"}, {"frequency_cm-1": 517, "symmetry": "B (⊥ b)", "relative_intensity": 35, "raman_active": true, "kinetic_energy": "O 72%, Co 18%", "motion": "stretches Co–O"}, {"frequency_cm-1": 525, "symmetry": "B (⊥ b)", "relative_intensity": 13, "raman_active": true, "kinetic_energy": "O 65%, Sc 20%"}, {"frequency_cm-1": 532, "symmetry": "A (∥ b)", "relative_intensity": 4, "raman_active": true, "kinetic_energy": "O 82%", "motion": "stretches Co–O"}, {"frequency_cm-1": 545, "symmetry": "A (∥ b)", "relative_intensity": 3, "raman_active": true, "kinetic_energy": "O 81%, Co 16%", "motion": "stretches Co–O"}, {"frequency_cm-1": 555, "symmetry": "B (⊥ b)", "relative_intensity": 5, "raman_active": true, "kinetic_energy": "O 87%", "motion": "stretches Co–O"}, {"frequency_cm-1": 555, "symmetry": "A (∥ b)", "relative_intensity": 0, "raman_active": true, "kinetic_energy": "O 93%"}, {"frequency_cm-1": 563, "symmetry": "A (∥ b)", "relative_intensity": 21, "raman_active": true, "kinetic_energy": "O 77%, Co 17%", "motion": "stretches Co–O"}, {"frequency_cm-1": 581, "symmetry": "B (⊥ b)", "relative_intensity": 16, "raman_active": true, "kinetic_energy": "O 69%, Sc 20%", "motion": "stretches Co–O"}, {"frequency_cm-1": 584, "symmetry": "A (∥ b)", "relative_intensity": 26, "raman_active": true, "kinetic_energy": "O 71%, Co 25%", "motion": "stretches Co–O"}, {"frequency_cm-1": 602, "symmetry": "B (⊥ b)", "relative_intensity": 7, "raman_active": true, "kinetic_energy": "O 78%, Co 19%", "motion": "stretches Co–O"}, {"frequency_cm-1": 611, "symmetry": "B (⊥ b)", "relative_intensity": 2, "raman_active": true, "kinetic_energy": "O 96%", "motion": "stretches Co–O"}, {"frequency_cm-1": 611, "symmetry": "A (∥ b)", "relative_intensity": 11, "raman_active": true, "kinetic_energy": "O 94%"}, {"frequency_cm-1": 649, "symmetry": "A (∥ b)", "relative_intensity": 1, "raman_active": true, "kinetic_energy": "O 100%", "motion": "stretches Co–O"}]}, "ground_state": {"method": "r²SCAN+U", "program": "dft", "energy_above_hull_meV_per_atom": 71, "magnetic_order": "antiferromagnetic", "kind_of_order_is_decided_in_this_method": false}, "notes_on_the_results": {"notes": ["The Born charges, as means over directions and each element's atoms, are 2.61 for Ca, 2.57 for Co, 3.30 for Sc and −2.06 for O. A line's dipole needn't follow from the mean Born charges, since their principal values run from 1.99 to 3.12 for Ca, from 1.99 to 3.30 for Co, from 1.64 to 6.32 for Sc and from −3.37 to −1.13 for O.", "The remaining notes are on the crystal's structure and ground state.", "The magnetic order is undecided, since the lowest states are too close to rank with confidence.", "The gap depends on the order: in r²SCAN+U and on the same k-points, another state, with a net moment of 2.0 μB per formula unit, has a gap that is 0.09 eV narrower."]}, "run_times": {"this_property": ["r²SCAN+U finite-difference Γ-point phonons with their ground state (21 atoms, 54 k-points, spin-polarised): 27 min on 16 vCPUs (AMD EPYC).", "r²SCAN+U single point with Berry-phase polarisation, 64 runs (21 atoms, 5×5×5 k-mesh, spin-polarised): 33 s to 2.5 min each on 16 vCPUs, summing to 63 min.", "HSE06 single point (21 atoms, 16 k-points, spin-polarised): 6.4 min on 16 vCPUs (AMD EPYC).", "HSE06 DFPT permittivity and Born charges with their ground state (21 atoms, 16 k-points, further k-points of its own for the field's response, spin-polarised): 13 min on 32 vCPUs (Intel Xeon).", "Together these used 33 vCPU-hours."]}}